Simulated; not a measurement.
{"formula": "CuGeSiP3", "space_group": "Cm", "property": "surface energy and work function", "of": {"face": "(0 0 1)", "terminations": ["half a plane of Cu, with P at 1.16 Å beneath it as cut", "half a plane of Cu, with P at 0.47 Å beneath it as cut"]}, "method": {"name": "r²SCAN on a slab", "program": "dft", "known_error": "In our r²SCAN tests, work functions were 0.2 eV too low on average and up to 0.7 (37 faces of 16 crystals), and five elements' mean surface energies within 21% of measurement; compounds' are untested."}, "notes": ["The surface stress is rough: in our test on one face of a metal, it went from 0.8 to 1.9 N/m with the mesh and the thickness.", "The cut leaves half of one plane on each side, and a face that ends in a whole plane can have very different values.", "The cut breaks 8.7 Cu–P (2.26 Å) and 4.3 Ge–P (2.35 Å) bonds per nm², for the two new faces together.", "The slab's two sides differ, so its energy and stress are their means, and any pair of numbers is in the order of the terminations.", "The slab is bare and stoichiometric. A learned potential (PET-OMat) chose its cut and starting positions, from which r²SCAN relaxed it, with its middle held. A reconstruction may have been missed, and no other thickness was tried."], "caution": "The crystal's structure or ground state is in some doubt; see the notes after the results.", "structure": {"cell": {"a": 12.36, "b": 3.73, "c": 5.319, "beta": 115.37}, "sites": [["Cu", "2a", 0, 0, 0], ["Ge", "2a", 0.3354, 0, 0.3246], ["Si", "2a", 0.6616, 0, 0.6485], ["P", "2a", 0.1611, 0, 0.9029], ["P", "2a", 0.5031, 0, 0.2412], ["P", "2a", 0.8335, 0, 0.5943]], "relaxed_in": "r²SCAN", "starting_structure": "a calculated one from the Open Quantum Materials Database", "slab": {"atoms": 36, "thickness_A": 14.4, "surface_cell": {"a": 6.46, "b": 7.46, "gamma": 106.8}}}, "values": {"mean_surface_energy_J_per_m2": 1.05, "work_function_eV": [4.66, 5.82], "mean_tensile_surface_stress_averaged_over_directions_N_per_m": 1.4, "outer_atoms_move_out_from_slab_middle_A": [{"Cu": -0.85}, {"Cu": -0.64}]}, "ground_state": {"method": "r²SCAN", "program": "dft", "energy_above_hull_meV_per_atom": 7, "magnetic_order": "none"}, "notes_on_the_results": {"notes": ["Another cut of this face gives 1.1 J/m², as the mean of its two sides.", "The remaining notes are on the crystal's structure and ground state.", "The ground state's bands, in r²SCAN, touch or overlap only slightly, and that functional can close a real gap."]}, "run_times": {"this_property": ["The learned potential PET-OMat, first guess at the structure, which DFT may not use (6 atoms): 12 s on 4 vCPUs (Intel Xeon).", "The learned potential PET-OMat, screening and relaxations of candidate slabs, 3 runs (at most 112 atoms): from 30 s (1 face) to 2.9 min (15 faces) on 16 vCPUs, summing to 4.0 min.", "r²SCAN relaxation in a fixed cell (36 atoms, 30 k-points, cell with vacuum, 6 steps): 92 s on 16 vCPUs (Intel Xeon).", "r²SCAN single point (36 atoms, 72 k-points, cell with vacuum): 2.0 min on 16 vCPUs (AMD EPYC).", "r²SCAN single point, 2 runs: 87 s (12 atoms, 1,008 k-points) and 2.1 min (6 atoms, 1,980 k-points) on 4 vCPUs.", "r²SCAN relaxation in a fixed cell (18 atoms, 70 k-points, cell with vacuum, 6 steps): 2.5 min on 4 vCPUs (Intel Xeon).", "r²SCAN relaxation in a fixed cell, 3 runs (cell with vacuum): from 32 s (18 atoms, 70 k-points, 5 steps) to 4.7 min (36 atoms, 30 k-points, 13 steps) on 16 vCPUs (Intel Xeon), summing to 6.1 min.", "r²SCAN single point (18 atoms, 165 k-points, cell with vacuum): 3.9 min on 4 vCPUs (AMD EPYC 7R43).", "r²SCAN single point, 5 runs: from 16 s (18 atoms, 165 k-points, cell with vacuum) to 2.9 min (36 atoms, 72 k-points, cell with vacuum) on 16 vCPUs, summing to 6.3 min.", "Together these used 6.0 vCPU-hours.", "These runs were for 5 cuts of its faces together."]}}